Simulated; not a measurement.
{"formula": "Ni2ZrSnO6", "space_group": "R3", "property": "effective masses", "method": {"name": "r²SCAN+U without spin–orbit coupling or phonons, as the bare bands' conductivity masses, averaged over each edge's carriers at 300 K", "program": "The DFT code and BoltzTraP2 26.3.1"}, "notes": ["A carrier's mass is the harmonic mean over directions.", "The distance to the next band is the least at one k-point, among the states within 0.1 eV of the edge.", "A density-of-states mass is that of one band with both spins which would hold as many carriers.", "The moments are held in their order, which a real crystal may have lost at 300 K. Another order, even of nearly the same energy, can halve or double a heavy mass.", "These masses can depend strongly on the U, and with the same U two codes differed by a quarter in one of our tests. Real carriers in such a crystal may hop as small polarons, which are left out.", "Coordinates of k are in the reciprocal axes of the conventional cell.", "The remaining notes are on the crystal's structure and ground state.", "In our tests on oxides of divalent Mn or Ni, the gap in r²SCAN with a U was mostly too narrow, by up to 1.8 eV.", "r²SCAN+U can choose the wrong magnetic order, or give one to a crystal that really has none."], "caution": "Some of these results are doubtful; see the notes after them.", "structure": {"cell": {"a": 5.228, "c": 14.203}, "sites": [["Ni", "3a", 0, 0, 0], ["Ni", "3a", 0, 0, 0.4963], ["Zr", "3a", 0, 0, 0.2043], ["Sn", "3a", 0, 0, 0.7007], ["O", "9b", 0.0014, 0.6995, 0.6005], ["O", "9b", 0.0303, 0.3604, 0.7653]], "relaxed_in": "r²SCAN+U (U = 2.4 eV on Ni)", "starting_structure": "a calculated one from the Alexandria database"}, "values": {"electron_mass_mₑ": 0.58, "electron_masses_by_direction_mₑ": {"in the ab plane": 0.55, "along c": 0.64}, "electron_density_of_states_mass_mₑ": 0.45, "effective_density_of_conduction_states_at_300_K_per_cm3": 7.5e+18, "conduction_bottom_at": "Γ", "distance_to_the_next_conduction_band_of_its_spin_eV": 0.44, "distance_to_the_conduction_bottom_of_the_other_spin_eV": 0.02, "hole_mass_mₑ": 4.7, "hole_masses_by_direction_mₑ": {"in the ab plane": 5.9, "along c": 3.4}, "hole_density_of_states_mass_mₑ": 11, "effective_density_of_valence_states_at_300_K_per_cm3": 9.7e+20, "valence_top_at": "near k = (0.38, 0.17, 0.62)", "distance_to_the_next_valence_band_of_its_spin_eV": 0.0, "distance_to_the_valence_top_of_the_other_spin_eV": 0.12}, "ground_state": {"method": "r²SCAN+U", "program": "dft", "energy_above_hull_meV_per_atom": 51, "magnetic_order": "ferrimagnetic"}, "notes_on_the_results": {"notes": ["The remaining notes are on the crystal's structure and ground state.", "Its opposed Ni moments are equal, as in an antiferromagnet, and it counts as ferrimagnetic only because no symmetry relates their sites."], "on_the_method": {"known_error": "We have no test on magnets or on bands as narrow as its holes', whose masses depend strongly on the functional and the U, and whose real carriers often hop as small polarons."}}, "run_times": {"this_property": ["r²SCAN+U single point with band energies, 5 runs (10 atoms, 7×7×7 k-mesh, spin-polarised): from 7 s (bands at 78 k-points) to 30 s (bands at 320 k-points) on 16 vCPUs (AMD EPYC), summing to 1.8 min.", "r²SCAN+U single point with band energies (10 atoms, 7×7×7 k-mesh, bands at 1 k-point, spin-polarised): 39 s on 4 vCPUs (Intel Xeon).", "BoltzTraP2, band interpolation and Boltzmann transport (10 atoms, 8 bands, 604 irreducible k-points): 17 s on 4 vCPUs (AMD EPYC).", "Together these used 33 vCPU-minutes."]}}